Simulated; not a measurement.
{"formula": "MgAuO2", "space_group": "Cmmm", "property": "optical response and colour of a metal", "method": {"name": "r²SCAN", "program": "dft", "known_error": "In our tests on 21 metals, its reflectance near 633 nm missed the measured one by 4 percentage points in the median, but by 19 to 28 in copper, TiN and AuAl₂, and in an earlier test by 38 in VN."}, "notes": ["The spectrum is that of independent particles, without local fields or spin–orbit coupling. The free electrons' damping isn't calculated, but taken as 0.1 eV. The transitions between bands are smeared by 0.1 eV, and their lifetimes, which would smooth peaks and dips, are left out.", "A reflectance is a flat surface's at normal incidence, and the colour is that of its mirror reflection in daylight. They and ε are means over polarisations. The film is free-standing and has that mean ε, and the sunlight is AM1.5G. The sphere is far smaller than the wavelength, and a value for a range is a mean over photon energy.", "r²SCAN puts the filled d bands of Au too high, so any transitions from them begin too low, in a true metal by some tenths of an eV."], "caution": "Some of these results are doubtful; see the notes after them.", "values": {"unscreened_plasma_energy_of_free_electrons_eV": null, "polarisation_of_plasmon_and_onset": "none, as they are those of the mean ε", "lowest_plasmon_eV": null, "interband_onset_eV": null, "reflectance_percent": {"450 nm": 25, "550 nm": 24, "633 nm": 20, "650 nm": 20}, "permittivity_at_633_nm": {"ε1": 7.1, "ε2": 0.6}, "interband_ε2": {"0.5 eV": 6.0, "0.75 eV": 4.3, "1 eV": 3.2, "1.25 eV": 1.6, "1.5 eV": 0.99, "2 eV": 0.61, "3 eV": 3.5, "5 eV": 5.7}, "colour_CIELAB": {"L*": 55, "a*": 0, "b*": -3, "C*": 3}, "sunlight_absorbed_by_an_opaque_piece_percent": 79, "daylight_through_a_10_nm_film_percent": 75, "width_of_hyperbolic_range_eV": 0.0, "absorption_of_a_small_sphere_in_water_um2_per_um3": {"400 to 700 nm": 3.4, "700 to 1350 nm": 3.0}, "mean_interband_ε2_from_800_to_2500_nm": 3.1}, "structure": {"cell": {"a": 5.648, "b": 11.21, "c": 3.03}, "sites": [["Mg", "4e", 0.25, 0.25, 0], ["Au", "2c", 0.5, 0, 0.5], ["Au", "2d", 0, 0, 0.5], ["O", "4i", 0, 0.1175, 0], ["O", "4j", 0, 0.3126, 0.5]], "relaxed_in": "r²SCAN", "starting_structure": "a calculated one from the Materials Project"}, "ground_state": {"method": "r²SCAN", "program": "dft", "energy_above_hull_meV_per_atom": 66, "magnetic_order": "none"}, "notes_on_the_results": {"notes": ["In this method it is a semimetal, whose few free carriers depend on how the Fermi level is smeared. Their plasma energy comes out about 0.9 eV (0.8 along a, 0.7 along b and 1.2 along c), which is too rough to count as a value, and the plasmon gets none either.", "Up to 8 eV, the mean ε₂ of the transitions between bands has local peaks of 8.7 at 4.0 eV, 7.3 at 4.7 eV and 7.2 at 5.7 eV. It is already over 1 at 0.3 eV, the lowest energy that is looked at, so no onset is given. But it falls under 1 higher up. Counting only energies below 5 eV, it stays there longest from 1.50 eV, and that stretch ends at 2.09 eV.", "At 633 nm, depending on the polarisation, it reflects 16% along a, 21% along b and 25% along c, a contrast of 8 points by the unrounded values.", "Between 0.5 and 5 eV, a small sphere of it in water absorbs with its most prominent peak at 4.20 eV, where its cross-section for each volume is 29 μm² per μm³ and ε is −0.25 + 6.2i for the polarisation that absorbs most. By 5 eV that cross-section has risen further, to 46. The sphere's plasmon needs ε₁ near −3.5 and a small ε₂.", "From 5.67 eV to 6.73 eV, ε₁ is negative for one polarisation and positive for another, and that is the widest of several such stretches. But to count as hyperbolic it has to be larger in size than ε₂ in both, and no such range is 0.05 eV wide. Within that stretch it comes nearest at 6.04 eV, where ε is −0.04 + 4.2i along a, 4.3 + 10i along b and −1.4 + 4.5i along c.", "The remaining notes are on the crystal's structure and ground state.", "The ground state's bands, in r²SCAN, touch or overlap only slightly, and that functional can close a real gap."]}, "run_times": {"this_property": ["r²SCAN single point with independent-particle optics (8 atoms, 648 k-points, 32 empty bands): 24 min on 4 vCPUs (AMD EPYC)."]}}